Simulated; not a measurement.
{"formula": "Nb2CoPt5", "space_group": "Amm2", "property": "altermagnetism and spin splitting", "method": {"name": "r²SCAN", "program": "dft", "known_error": "Its classing of a given order agreed with a second analysis for all 137 antiferromagnets in our tests, so it is as sure as the calculated order and structure."}, "notes": ["In the calculated order, spins are opposed in all of the Co–Co pairs at 4.59 Å and in none at 5.53 Å. The real crystal's pattern can be another.", "The values leave out spin–orbit coupling.", "The remaining notes are on the crystal's structure and ground state.", "r²SCAN puts the magnetic metals Cr, Fe and Co too low in energy beside many of their compounds, so one that has been made can seem unstable, most of all where that element is among its competing phases.", "r²SCAN can give a metal moments that are too large, or that the real one lacks, and can choose the wrong order."], "values": {"is_altermagnet": false, "largest_spin_moment_within_a_sphere_μB": 1.9}, "structure": {"cell": {"a": 4.586, "b": 5.526, "c": 9.615}, "sites": [["Nb", "2a", 0, 0, 0], ["Nb", "2b", 0.5, 0, 0.3341], ["Co", "2a", 0, 0, 0.5076], ["Pt", "2b", 0.5, 0, 0.8357], ["Pt", "4d", 0, 0.2437, 0.2542], ["Pt", "4e", 0.5, 0.2438, 0.5791]], "relaxed_in": "r²SCAN", "starting_structure": "a calculated one from the Open Quantum Materials Database"}, "ground_state": {"method": "r²SCAN", "program": "dft", "energy_above_hull_meV_per_atom": 33, "magnetic_order": "antiferromagnetic"}, "notes_on_the_results": {"notes": ["It isn't an altermagnet, since a translation takes one spin's atoms to the other's, which makes the two spins' bands the same at every k-point. None of the orders that were searched is one."]}}